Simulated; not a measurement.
{"material": "amorphous Si₄₄H₃₅C₂₁ at 1.864 g/cm³", "nominal_atomic_percent": {"C": 21.0, "H": 35.0, "Si": 44.0}, "how_its_cells_were_made": "Learned potentials (NEPs) cooled 6 melts of about 132 atoms (starting temperature 2900 to 3400 K) at 6.3 to 29 K/ps, at the stated density. Of several coolings of each, the amorphous one of lowest energy was annealed by the learned potential PET-MAD. The amorphous ones were 2 from NEP89 and 4 from the NEP fitted to PBEsol. VASP, in r²SCAN+rVV10 without spin, then relaxed each glass's atoms at 0 K. Springs hindered gas molecules from forming while it was hot. The density is an input. So fast a quench leaves far more dangling bonds than a real film has, and the composition may really crystallise or unmix.", "caution": "Some of these results are doubtful; see the notes after them.", "cell": "Number 5 of 6. One cell's values scatter about the glass's.", "atoms_in_the_cell": {"C": 27, "H": 46, "Si": 57}, "structure": {"method": "A learned potential's quench, last relaxed in r²SCAN+rVV10 by our DFT code.", "cubic_cell_side_angstrom": 12.065, "positions_angstrom": {"C": [[6.81, 4.7, 1.11], [3.5, 7.52, 1.18], [6.56, 5.21, 8.43], [9.23, 3.74, 11.46], [8.21, 2.61, 8.53], [10.97, 6.3, 11.34], [9.75, 5.23, 8.72], [7.98, 6.44, 10.92], [4.95, 9.97, 11.99], [5.34, 7.02, 3.87], [2.01, 10.1, 1.06], [9.45, 8.75, 0.4], [6.66, 7.83, 1.18], [5.31, 10.44, 9.06], [4.91, 6.6, 11.17], [4.42, 9.65, 2.83], [2.83, 8.86, 10.36], [1.84, 6.07, 11.25], [11.73, 4.44, 1.4], [9.3, 6.11, 1.69], [0.18, 8.91, 11.0], [9.87, 8.25, 9.4], [6.17, 3.33, 10.65], [5.02, 7.77, 8.56], [0.71, 6.62, 8.83], [0.02, 7.66, 1.81], [3.75, 4.73, 9.17]], "H": [[1.2, 2.26, 2.1], [11.39, 2.04, 0.05], [3.79, 12.06, 10.62], [1.45, 11.38, 10.68], [11.71, 11.61, 1.15], [9.06, 11.45, 11.58], [3.73, 2.18, 10.04], [10.18, 9.34, 3.18], [11.26, 0.79, 9.42], [1.85, 1.86, 6.99], [1.71, 4.33, 3.3], [3.04, 9.63, 7.67], [10.61, 10.89, 9.93], [9.85, 2.42, 1.8], [1.51, 8.43, 6.85], [6.31, 0.82, 8.4], [4.36, 0.11, 7.13], [7.5, 2.93, 5.9], [6.16, 0.16, 11.03], [2.99, 2.58, 5.0], [0.04, 8.72, 4.41], [9.26, 5.91, 6.04], [7.42, 1.66, 3.52], [1.08, 6.21, 6.08], [3.91, 12.06, 1.43], [2.29, 10.13, 4.66], [11.32, 4.79, 6.49], [11.51, 10.54, 6.77], [8.52, 8.37, 3.1], [7.53, 2.09, 0.72], [12.04, 9.68, 8.43], [11.18, 5.85, 3.75], [8.65, 3.75, 3.01], [6.74, 11.06, 3.64], [11.32, 7.63, 6.72], [8.84, 8.44, 6.69], [1.72, 2.48, 11.05], [2.28, 0.42, 4.36], [8.91, 0.45, 4.44], [4.75, 11.29, 5.01], [5.08, 1.38, 3.96], [1.74, 4.19, 6.34], [2.43, 3.19, 1.14], [8.96, 11.11, 1.92], [6.55, 11.22, 6.7], [5.99, 0.7, 1.85]], "Si": [[1.95, 5.17, 9.53], [5.06, 6.06, 9.38], [10.9, 6.51, 9.47], [0.79, 3.34, 10.28], [5.04, 7.92, 2.26], [3.76, 7.23, 4.95], [1.91, 8.32, 1.84], [5.88, 5.16, 6.6], [4.11, 8.3, 11.59], [0.61, 10.94, 2.08], [9.84, 1.14, 5.38], [0.65, 7.23, 7.07], [3.4, 5.98, 0.16], [11.63, 9.05, 3.03], [0.28, 5.11, 11.79], [6.47, 8.96, 9.0], [0.83, 0.22, 4.04], [11.17, 9.55, 9.63], [11.22, 8.0, 0.16], [6.64, 3.37, 8.93], [6.2, 5.36, 4.1], [10.51, 3.08, 0.64], [8.06, 6.04, 9.02], [9.48, 3.46, 9.52], [0.17, 1.8, 6.74], [8.74, 10.49, 0.59], [6.11, 8.32, 5.05], [7.38, 3.34, 11.97], [4.38, 3.39, 10.62], [3.71, 3.81, 0.78], [8.7, 2.76, 6.79], [2.91, 9.05, 3.84], [8.48, 7.78, 1.74], [0.63, 3.5, 2.69], [1.39, 7.63, 10.29], [9.35, 5.58, 11.86], [11.11, 6.02, 2.27], [11.4, 2.19, 8.94], [8.51, 8.18, 8.11], [8.61, 8.19, 10.85], [6.67, 9.43, 0.22], [5.5, 3.9, 2.25], [5.13, 7.29, 6.8], [5.64, 11.74, 7.75], [4.48, 3.64, 7.75], [1.62, 10.04, 11.3], [3.84, 10.58, 1.36], [8.02, 5.02, 2.53], [11.65, 11.76, 5.94], [9.88, 4.83, 6.87], [6.5, 6.28, 0.03], [2.72, 3.08, 6.37], [5.52, 10.37, 4.14], [6.08, 1.74, 2.91], [5.06, 11.29, 10.68], [3.85, 9.22, 8.84], [11.7, 2.23, 4.44]]}}, "density": {"method": "It's an input.", "g_per_cm3": 1.86}, "pressure": {"method": "The static pressure at that density, in r²SCAN+rVV10 by our DFT code.", "known_error": "It was within 1.5 GPa of VASP's in 19 films. It depends on the quench, and isn't a prediction of a deposited film's stress.", "gpa": -0.5}, "thermal_conductivity": {"method": "Calculated by the harmonic theory of Allen and Feldman, in r²SCAN+rVV10 without spin, by our plane-wave PAW DFT code. That relaxed the cell's atoms again at its volume, to 0.003 eV/Å, and found its force constants by perturbation theory, at 500 eV and the k-point (¼, ¼, ¼). They were interpolated to 4×4×4 wavevectors, with the long-ranged forces of the Born charges. A mode's diffusivity sums its couplings to the others by the heat flux, and we gave that sum's delta function a Gaussian's standard deviation of 1.5 meV, which is four spacings of the lower half of the modes. The modes have Bose–Einstein statistics, and the structure is frozen at every temperature. Anharmonicity, the long free paths of sound waves, any electrons' heat and a film's interfaces are left out.", "known_error": "It failed its check, and can read far too low. For 17 films of silicon nitride, silicon and carbon at room temperature, it gave a median 0.7 of the measured value, and 0.4 to 1.0 for eight in ten. It told them apart no better than one constant does. Hydrogenated silicon came out at a third of the measured value, and a bulk diamond-like carbon at under a tenth. Three carbon films read 0.8 to 1.5 at room temperature, and 0.4 to 0.9 at 100 K.", "at_300_k_w_per_m_k": 0.462, "along_x_y_and_z_at_300_k_w_per_m_k": [0.704, 0.243, 0.439], "by_temperature_w_per_m_k": {"100 K": 0.238, "150 K": 0.324, "200 K": 0.385, "250 K": 0.429, "300 K": 0.462, "400 K": 0.506, "500 K": 0.532, "600 K": 0.548}}, "dielectric_response": {"method": "Perturbation theory in r²SCAN+rVV10 by our DFT code, on a shifted 2×2×2 mesh, with the ions' part from the harmonic modes at Γ. One soft mode can dominate that part in a cell.", "known_error": "These weren't checked against measurements, and defect levels in a quenched cell's gap can inflate them. In 16 cells the electronic constant was a median 7% above that of a method in VASP, and the static one 11%.", "electronic_dielectric_constant": 5.72, "static_dielectric_constant": 7.92, "mean_born_charges_e": {"C": -2.4, "H": -0.47, "Si": 1.52}}, "notes_on_the_results": {"caution": ["Some or all of this glass's cells have partly unmixed, into domains about as wide as a cell. So the values can depend on the cell's size, and needn't be a uniform glass's."], "remarks": ["The cells together hold free molecules, which a real film might lose: 1 C3H8, 3 CH4, 1 H6Si2."]}, "run_times": ["r²SCAN+rVV10 relaxation, perturbation theory with a field and Allen–Feldman sums in our DFT code (130 atoms): 1,682 s on 16 vCPUs (AMD EPYC)."]}